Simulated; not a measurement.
{"formula": "K4Pu2Br9", "space_group": "P-3c1", "property": "magnetic ground state among collinear orders", "method": {"name": "r²SCAN+U (U = 1 eV on Pu)", "program": "dft", "known_error": "Our tests don't give its error for the magnetic order of a compound of Np or Pu, and it can choose the wrong order, or give one to a crystal that really has none."}, "notes": ["The moments are spins alone, and a site's is that within a sphere whose radius is about 0.4 of its atom's shortest bond.", "The values with spin–orbit coupling rest on a further run, with no atom moved and the spins started along c. All the others leave it out. A small change in an actinide's spin doesn't show that the coupling matters little.", "In our tests, r²SCAN+U put plutonium's dihalides, Pu₂Cl₅ and Pu₂Br₅ 40 to 110 meV per atom below mixtures of the metal and the trihalide. That is doubtful, since a study of the phase diagram of Pu and PuCl₃ found no lower chloride (Los Alamos report LADC-5728).", "The moments on plutonium are the spins alone, without the orbital moment, which opposes the spin and is usually as large or larger. The real moments on plutonium, and their order, may be quite different, or they may vanish. With five 5f electrons plutonium's real moment is about 1 μB at most, and with six it is zero, so a larger spin here doesn't mean a larger real moment."], "caution": "Some of these results are doubtful; see the notes after them.", "structure": {"cell": {"a": 8.071, "c": 20.9}, "sites": [["K", "4d", "1/3", "2/3", 0.0195], ["K", "4d", "1/3", "2/3", 0.3143], ["Pu", "4c", 0, 0, 0.1508], ["Br", "6f", 0.2745, 0, 0.25], ["Br", "12g", 0.0356, 0.3368, 0.9134]], "relaxed_in": "r²SCAN+U (U = 1 eV on Pu)", "starting_structure": "a calculated one from the Alexandria database"}, "values": {"magnetic_order": "ferromagnetic", "kind_of_order_is_decided_in_this_method": false, "net_moment_μB_per_formula_unit": 11.0, "magnetisation_T": 0.22, "site_moments_μB": {"Pu": 5.19}, "with_spin_orbit": {"sizes_of_spin_moments_μB": {"Pu": 5.04}, "net_spin_moment_μB_per_formula_unit": 10.74}, "without_it_on_the_same_k_points": {"sizes_of_spin_moments_μB": {"Pu": 5.19}, "net_spin_moment_μB_per_formula_unit": 11.0}}, "ground_state": {"method": "r²SCAN+U", "program": "dft", "energy_above_hull_meV_per_atom": 4}, "notes_on_the_results": {"notes": ["By their coarse meshes of k-points, the list's energies can be several meV off.", "The magnetic order is undecided, since the lowest states are too close to rank with confidence. One of them has opposed spins and no net moment, and the values are for another.", "This is the lowest state found from 13 collinear starts. The list's distances and energies, per Pu, are from rougher runs with fewer k-points, on the structure relaxed from parallel spins. With the full k-points, and relaxed only where that promised a gain, the best other state lies within 0.1 meV per Pu of it. The list leaves out further states, from 0.0 up.", "An order of the f orbitals strains the crystal by up to 0.5% and shifts atoms by up to 0.04 Å, which is averaged out in the structure that is given.", "The electrons with a U may settle in several states, and this is the lowest that a search found in this cell. The orbitals with a U have less symmetry than the starting structure, and the atoms were free to follow. A run that starts from free atoms' orbitals, with high parallel spins, ends instead in a metal. That lies 23 meV per atom above the lowest state that a search of the orbitals finds, with both on a starting guess that a learned potential had relaxed and DFT hadn't.", "The ground state's band edges weren't searched for again with spin–orbit coupling, so its gap with that may be too wide."]}}